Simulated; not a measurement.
{"material": "amorphous SiO₂/largely crystalline HfO₂ with an oxide layer of 50% Nd and 50% U, at 3.6×10¹⁴ cations/cm²", "family": "thinner and thicker dipole layers between amorphous silica and largely crystalline hafnia", "design": {"dopant": "U", "codopant": "Nd", "share": 50, "cations": 4}, "added_cations_1e14_per_cm2": {"Nd": 1.81, "U": 1.81}, "method": "Learned potentials made this structure. NEP89 quenched the two films, and PET-MAD relaxed them, and then, with every mass set to 25 u, melted the middle of the stack at 5000 K, held it at 3200 K for 4.5 ps, cooled it to 1400 K in 9 ps and then to 100 K, and relaxed it. r²SCAN in our DFT code at 500 eV (PAW, Γ point, dipole correction) then relaxed it for up to 12 steps, towards 0.12 eV/Å. Atoms tagged 0 stayed where the potentials put them, and those tagged 2 moved as one body. The undoped stacks' and crystalline oxides' values were calculated beforehand in our DFT code, with the same PAW files. A threshold shift is the vacuum step of a blank, which is the same stack with a layer of HfO₂, less this stack's. The learned potential is poor for open 4f shells, so it melted La in place of Nd, and only the DFT relaxation tells the two apart. There Nd is trivalent, with its 4f electrons held in the core, so their levels are left out of the gap. The blank's layer has as many cations as this one. What HSE06 adds to the blank is taken from a blank with eight. No cell was tested for whether bonds still join the silica to the hafnia.", "check_against_measurements": "At this dose the method failed its check. With La, Al and Y, mean shifts from the blank were 0.165 V off, where predicting no shift gives 0.166, though the three came out in the measured order. From the stack with no layer, which wasn't the check's zero, they were 0.05 V off. The measured values were interpolated or scaled from other doses, and the other elements and quantities are unchecked at this one. No measured shift was compared for Nd. No measured shift was compared for U.", "limits": "There is no silicon channel, gate metal or fixed charge, and the layer was put at the interface by hand. The potentials have no explicit long-range electrostatics. PET-MAD's energies favour large dipoles more than r²SCAN's do, so it probably exaggerates differences between layers. The slab's free faces can set its gap. The melt's height is fixed by an assumed volume for each oxide, which the added thickness mostly repeats.", "note": "This is one small glass. Its step scatters from glass to glass by 0.6 to 1.2 V, depending on the layer, so only the mean of many is a prediction. A state's shares are as our DFT code divides it among the atoms, and another division would give other shares.", "caution": "Some of these results are doubtful; see the notes after them.", "zero_of_the_shifts": "The blank only adds HfO₂ to HfO₂, which should shift nothing, yet its vacuum step lies 0.21 ± 0.05 V from that of the stack with no layer, for an unknown cause. So the zero of these shifts is unsure by about that much, and those from the blank were mostly more negative than the measured ones.", "threshold_shift_of_all_cells_V": {"mean": -0.228, "standard_error": 0.063, "cells": 125, "mean_from_the_stack_with_no_layer": -0.016}, "r2SCAN": {"vacuum_step_hafnia_less_silica_eV": -1.509, "slab_gap_eV": 1.937, "highest_filled_state_shares": {"O": 0.91, "Si": 0.03, "Hf": 0.0, "U": 0.03, "Nd": 0.02}, "lowest_empty_state_shares": {"O": 0.11, "Si": 0.0, "Hf": 0.0, "U": 0.88, "Nd": 0.0}, "threshold_shift_V": 0.106, "largest_force_left_eV_per_angstrom": 0.115, "dopants": {"Nd": {"effective_coordination_number": 4.68, "oxygen_bond_angstrom": 2.334, "share_of_its_oxygens_on_Si": 0.67, "share_of_its_oxygens_on_Hf": 0.33}, "U": {"effective_coordination_number": 4.95, "oxygen_bond_angstrom": 2.059, "share_of_its_oxygens_on_Si": 0.4, "share_of_its_oxygens_on_Hf": 0.4}}, "Si_O_Si_bridges": 42, "oxygens_on_one_Si": 12, "O_O_bonds": 0}, "structure_from_the_learned_potentials": {"cell_angstrom": [10.5, 10.5, 28.0], "elements": "O O O Si O Si Si Si Si O O O Si O O Si O O Si O Si O O Si O Si O Si O Si O O O O O Si O O Si O Si O O O O O O Si O O O O O O O Si O Si Si Si Si O Si O O O O O Si O O O O Hf O Hf Hf O O O O O O O O O Hf Hf O O O Hf O Hf O O O O Hf O Hf O O O Hf O Hf Hf O O O O Hf Hf Hf O Hf Hf O Hf O O O Hf Hf Hf O O O Hf O Hf O O O O O O O O Hf O O O O U O O O O O Nd Nd U O O O", "tags": "1010011110010111110000110000100011111101010100100001000111101011010101002212212212222111212111222221221121112122122111121111221212211121211112221111111111111", "positions_angstrom": [[2.723, 5.206, 10.2], [8.64, 5.703, 7.511], [2.652, 9.972, 9.057], [5.654, 4.928, 6.701], [6.681, 10.021, 8.811], [6.199, 1.06, 9.167], [2.828, 6.384, 11.381], [1.437, 9.633, 13.182], [1.524, 4.764, 9.211], [6.353, 4.644, 8.148], [8.553, 8.902, 7.393], [1.728, 2.736, 12.042], [1.719, 0.686, 8.492], [9.711, 1.869, 11.222], [8.759, 5.389, 13.967], [10.255, 8.636, 10.675], [5.177, 0.867, 10.434], [9.55, 7.197, 10.97], [2.967, 1.622, 5.923], [2.766, 3.223, 5.612], [8.082, 9.222, 8.89], [2.188, 3.916, 7.981], [7.593, 7.705, 9.404], [0.675, 2.506, 10.851], [8.873, 7.211, 5.364], [7.969, 4.474, 8.358], [9.904, 9.843, 5.352], [2.728, 4.519, 6.566], [8.606, 8.06, 13.294], [0.227, 0.651, 5.893], [0.451, 7.987, 6.734], [4.494, 1.259, 5.43], [8.012, 3.379, 12.374], [9.183, 9.687, 9.971], [8.2, 5.017, 9.878], [2.44, 8.412, 9.289], [1.311, 1.492, 9.784], [7.12, 6.384, 11.696], [8.563, 2.838, 5.97], [1.222, 1.346, 19.033], [8.208, 5.837, 5.94], [7.346, 2.127, 9.874], [2.876, 1.287, 7.517], [5.105, 2.573, 12.403], [8.455, 3.114, 7.584], [5.592, 3.574, 5.836], [0.842, 8.366, 9.548], [9.53, 8.482, 6.18], [0.432, 0.506, 7.509], [6.58, 5.996, 5.893], [1.726, 0.815, 5.231], [0.418, 9.387, 11.926], [4.114, 5.325, 6.827], [0.811, 6.047, 8.52], [7.326, 1.817, 5.555], [8.131, 6.602, 10.459], [4.984, 0.117, 13.24], [5.555, 1.081, 12.075], [4.316, 9.224, 13.779], [1.43, 6.865, 7.268], [8.12, 2.044, 11.386], [1.761, 5.754, 6.117], [8.749, 3.749, 13.857], [0.43, 3.891, 10.016], [8.563, 4.352, 5.284], [2.952, 9.211, 12.868], [5.712, 1.647, 7.668], [3.218, 7.735, 10.512], [5.797, 2.002, 6.098], [7.218, 0.895, 12.097], [2.737, 7.598, 7.898], [9.898, 2.016, 5.589], [8.107, 3.122, 20.956], [9.581, 10.122, 22.34], [1.896, 10.085, 17.172], [9.582, 3.122, 22.34], [1.743, 8.371, 21.237], [3.827, 8.955, 15.33], [0.376, 4.87, 22.708], [2.856, 6.621, 20.953], [8.749, 0.59, 14.639], [5.577, 6.623, 20.759], [8.435, 1.373, 22.769], [3.184, 4.872, 22.767], [8.105, 6.625, 20.956], [0.92, 8.593, 14.345], [5.506, 2.981, 18.572], [5.6, 10.225, 18.692], [0.376, 8.372, 22.711], [9.534, 5.082, 18.447], [5.576, 10.122, 20.759], [2.594, 1.629, 17.321], [6.039, 5.5, 14.116], [0.259, 6.599, 18.63], [0.33, 3.121, 20.752], [5.624, 1.371, 22.716], [2.858, 3.122, 20.952], [8.436, 8.374, 22.769], [4.33, 3.12, 22.343], [4.203, 1.096, 18.418], [6.994, 1.373, 21.244], [3.183, 1.372, 22.766], [6.778, 8.39, 19.133], [4.384, 8.606, 18.282], [6.995, 4.873, 21.242], [10.356, 3.458, 13.91], [2.51, 4.851, 16.96], [2.939, 8.282, 16.99], [0.327, 10.12, 20.753], [3.711, 3.462, 17.75], [0.328, 6.622, 20.754], [8.437, 4.874, 22.768], [5.573, 6.669, 18.486], [6.992, 8.373, 21.246], [1.746, 4.87, 21.237], [9.53, 10.142, 17.001], [10.445, 3.334, 18.663], [1.654, 2.582, 14.03], [1.437, 6.7, 16.866], [4.327, 10.121, 22.343], [3.952, 6.298, 17.31], [1.111, 0.606, 13.744], [6.256, 4.84, 19.041], [7.933, 1.582, 16.474], [1.744, 1.372, 21.236], [9.581, 6.622, 22.34], [9.545, 8.245, 18.686], [5.625, 4.871, 22.713], [1.178, 3.186, 17.103], [4.328, 6.62, 22.343], [5.58, 3.121, 20.758], [7.955, 8.464, 17.394], [2.168, 4.532, 14.995], [6.31, 2.543, 16.898], [3.183, 8.372, 22.765], [1.599, 8.336, 19.049], [0.376, 1.373, 22.708], [9.091, 2.178, 17.92], [6.88, 6.835, 17.064], [6.684, 1.402, 19.254], [0.386, 9.949, 18.559], [2.855, 10.122, 20.953], [8.104, 10.123, 20.956], [5.624, 8.372, 22.718], [8.075, 3.014, 15.078], [9.425, 9.361, 14.916], [1.595, 4.971, 19.038], [5.439, 8.118, 13.444], [2.86, 1.804, 15.424], [7.466, 8.747, 15.352], [6.924, 10.269, 17.221], [0.582, 6.131, 14.199], [5.568, 4.55, 11.593], [7.123, 6.954, 13.9], [4.056, 5.914, 12.268], [9.61, 7.688, 15.91], [1.474, 6.506, 12.221]]}, "structure_after_r2SCAN": {"cell_angstrom": [10.5, 10.5, 28.0], "elements": "O O O Si O Si Si Si Si O O O Si O O Si O O Si O Si O O Si O Si O Si O Si O O O O O Si O O Si O Si O O O O O O Si O O O O O O O Si O Si Si Si Si O Si O O O O O Si O O O O Hf O Hf Hf O O O O O O O O O Hf Hf O O O Hf O Hf O O O O Hf O Hf O O O Hf O Hf Hf O O O O Hf Hf Hf O Hf Hf O Hf O O O Hf Hf Hf O O O Hf O Hf O O O O O O O O Hf O O O O U O O O O O Nd Nd U O O O", "tags": "1010011110010111110000110000100011111101010100100001000111101011010101002212212212222111212111222221221121112122122111121111221212211121211112221111111111111", "positions_angstrom": [[2.672, 5.185, 10.216], [8.64, 5.703, 7.511], [2.631, 9.963, 9.061], [5.654, 4.928, 6.701], [6.681, 10.021, 8.811], [6.154, 1.045, 9.128], [2.726, 6.394, 11.38], [1.244, 9.714, 13.235], [1.499, 4.755, 9.194], [6.353, 4.644, 8.148], [8.553, 8.902, 7.393], [1.578, 2.698, 11.99], [1.719, 0.686, 8.492], [9.565, 1.938, 11.159], [8.475, 5.541, 13.83], [10.198, 8.571, 10.713], [5.083, 0.837, 10.341], [9.457, 7.142, 10.957], [2.967, 1.622, 5.923], [2.766, 3.223, 5.612], [8.082, 9.222, 8.89], [2.188, 3.916, 7.981], [7.547, 7.713, 9.368], [0.544, 2.504, 10.774], [8.873, 7.211, 5.364], [7.969, 4.474, 8.358], [9.904, 9.843, 5.352], [2.728, 4.519, 6.566], [8.43, 8.127, 13.077], [0.227, 0.651, 5.893], [0.451, 7.987, 6.734], [4.494, 1.259, 5.43], [7.754, 3.478, 12.222], [9.183, 9.652, 9.974], [8.16, 5.022, 9.878], [2.448, 8.401, 9.306], [1.228, 1.461, 9.774], [6.919, 6.442, 11.609], [8.563, 2.838, 5.97], [0.696, 1.466, 18.615], [8.208, 5.837, 5.94], [7.239, 2.18, 9.788], [2.876, 1.287, 7.517], [4.987, 2.584, 12.264], [8.455, 3.114, 7.584], [5.592, 3.574, 5.836], [0.869, 8.34, 9.67], [9.53, 8.482, 6.18], [0.432, 0.506, 7.509], [6.58, 5.996, 5.893], [1.726, 0.815, 5.231], [0.166, 9.343, 12.052], [4.114, 5.325, 6.827], [0.811, 6.047, 8.52], [7.326, 1.817, 5.555], [8.02, 6.6, 10.433], [4.961, 0.11, 13.12], [5.458, 1.107, 11.954], [4.114, 9.331, 13.627], [1.43, 6.865, 7.268], [7.974, 2.121, 11.286], [1.761, 5.754, 6.117], [8.469, 3.905, 13.677], [0.36, 3.891, 9.945], [8.563, 4.352, 5.284], [2.742, 9.499, 12.736], [5.712, 1.647, 7.668], [3.255, 7.702, 10.506], [5.797, 2.002, 6.098], [7.119, 0.931, 11.966], [2.737, 7.598, 7.898], [9.898, 2.016, 5.589], [7.528, 3.22, 20.487], [9.002, 10.219, 21.872], [1.398, 10.216, 16.798], [9.004, 3.219, 21.872], [1.164, 8.469, 20.769], [3.585, 9.152, 15.162], [-0.202, 4.967, 22.24], [2.278, 6.719, 20.484], [8.279, 0.732, 14.327], [4.999, 6.721, 20.29], [7.857, 1.47, 22.3], [2.605, 4.969, 22.298], [7.526, 6.722, 20.488], [0.85, 8.63, 14.421], [5.028, 3.076, 18.113], [5.05, 10.285, 18.234], [-0.203, 8.47, 22.243], [9.012, 5.157, 17.895], [4.998, 10.22, 20.291], [2.13, 1.705, 16.973], [5.891, 5.432, 13.861], [-0.33, 6.709, 18.144], [-0.249, 3.218, 20.284], [5.046, 1.469, 22.247], [2.28, 3.22, 20.484], [7.857, 8.472, 22.301], [3.752, 3.218, 21.874], [3.708, 1.206, 18.064], [6.415, 1.471, 20.776], [2.604, 1.47, 22.297], [6.252, 8.458, 18.652], [3.806, 8.676, 17.909], [6.416, 4.97, 20.774], [10.058, 3.644, 13.608], [2.038, 4.951, 16.635], [2.37, 8.39, 16.555], [-0.252, 10.218, 20.285], [3.185, 3.564, 17.459], [-0.251, 6.72, 20.285], [7.858, 4.972, 22.3], [5.069, 6.787, 17.988], [6.413, 8.471, 20.777], [1.167, 4.968, 20.769], [9.029, 10.273, 16.559], [9.937, 3.415, 18.182], [1.316, 2.717, 13.923], [0.912, 6.74, 16.44], [3.748, 10.219, 21.875], [3.448, 6.409, 16.857], [0.666, 0.632, 13.774], [5.757, 4.966, 18.554], [7.433, 1.658, 16.137], [1.166, 1.47, 20.768], [9.002, 6.72, 21.872], [8.998, 8.386, 18.299], [5.046, 4.969, 22.244], [0.677, 3.212, 16.591], [3.749, 6.718, 21.874], [5.001, 3.219, 20.29], [7.473, 8.609, 16.94], [1.803, 4.659, 14.673], [5.769, 2.617, 16.409], [2.604, 8.469, 22.296], [1.04, 8.421, 18.569], [-0.203, 1.47, 22.24], [8.574, 2.189, 17.632], [6.334, 7.021, 16.465], [6.17, 1.475, 18.778], [-0.143, 10.07, 18.135], [2.276, 10.22, 20.485], [7.526, 10.22, 20.488], [5.045, 8.469, 22.25], [7.846, 3.189, 14.932], [9.085, 9.534, 14.478], [1.024, 5.065, 18.582], [5.051, 8.048, 13.313], [2.633, 1.878, 15.13], [7.064, 8.96, 14.858], [6.395, 10.343, 16.774], [0.224, 6.27, 13.963], [5.38, 4.601, 11.542], [6.801, 7.033, 13.835], [3.835, 5.842, 12.353], [9.103, 7.819, 15.635], [1.328, 6.65, 12.093]]}, "notes_on_the_results": {"known_limit": "Where our DFT code holds a lanthanide's 4f shell in the core, it uses pslibrary's PAW files with an added f projector. That projector was set by agreement with VASP, so a repeat in VASP isn't wholly independent. "}, "run_times": ["melt and quench of 2 cells with the learned potential PET-MAD, 64 runs (157 atoms): 1,991 to 5,179 s each on 4 vCPUs (AMD EPYC, Intel Xeon).", "r²SCAN relaxation in our DFT code, 126 runs (157 atoms): 367 to 2,082 s each on 16 vCPUs (AMD EPYC, Intel Xeon).", "HSE06 single point in our DFT code, 4 runs (157 atoms): 545 to 947 s each on 16 vCPUs (AMD EPYC)."]}